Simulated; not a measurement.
{"formula": "Ag2HgGeTe2S2", "space_group": "C2", "property": "Seebeck coefficient against doping and temperature", "of": {"carriers": "electrons"}, "method": {"name": "Boltzmann equation at a constant relaxation time, on r²SCAN's bands with spin–orbit coupling and without rVV10", "program": "The DFT code and BoltzTraP2 26.3.1", "known_error": "In our tests on 18 doped crystals with gaps under 1 eV in r²SCAN, it missed 76 measured coefficients by 24 μV/K in the median, and nine in ten by under 100."}, "notes": ["BoltzTraP2 interpolated the bands from 443 k-points that symmetry leaves distinct, and misses further points near the edges by about 2 meV.", "The undoped values hang on the gap, and the coefficient above all on the assumption that electrons and holes have the same relaxation time. At 300 K they hold only for a perfect crystal, since a real one's defects can outnumber so few carriers.", "Each mass is that of one parabolic band with as many electrons and the same conductivity or Seebeck coefficient. Those are of the electrons alone, and count the undoped crystal's own among them.", "The values without an axis are for grains of all orientations side by side. In so low a symmetry the axes are the conductivity's principal ones, which are found anew at each doping and temperature.", "While one sign of carrier conducts, the coefficient depends on how the relaxation time changes with energy, and not on its length. The second set of values has scattering in proportion to the density of states, which in doped crystals missed measurements by more, nearly always falling short, and sometimes had the wrong sign.", "Doping only moves the Fermi level in the static crystal's bands, which is crude at 10²¹ per cm³. Phonon drag and polarons are left out, and whether the crystal can be so doped or so heated isn't calculated.", "The remaining notes are on the crystal's structure and ground state.", "r²SCAN+rVV10 puts Cu's and Ag's filled d levels too high, so such a compound's gap is typically 0.6 to 1.1 eV too narrow, and can close.", "With spin–orbit coupling a gap in r²SCAN+rVV10 is usually too narrow, so it needn't be nearer the real one than the gap without."], "caution": "Some of these results are doubtful; see the notes after them.", "values": {"net_doping_per_cm3": [1e+18, 1e+19, 1e+20, 1e+21], "seebeck_coefficient_microvolt_per_K": {"300 K": [-215, -76, -54, null], "600 K": [-255, -148, -99, null], "900 K": [-170, -200, -141, null]}, "seebeck_coefficient_with_scattering_by_density_of_states_microvolt_per_K": {"300 K": [-163, -32, 30, null], "600 K": [-221, -74, 25, null], "900 K": [-169, -110, 5, null]}, "seebeck_coefficient_by_axis_microvolt_per_K": {"best conducting": {"300 K": [-211, -74, -55, null], "600 K": [-249, -146, -100, null], "900 K": [-159, -196, -143, null]}, "second": {"300 K": [-217, -73, -59, null], "600 K": [-251, -142, -108, null], "900 K": [-163, -186, -154, null]}, "third": {"300 K": [-220, -82, -47, null], "600 K": [-269, -160, -87, null], "900 K": [-191, -219, -124, null]}}, "conductivity_over_relaxation_time_1e18_per_ohm_m_s": {"300 K": [0.23, 1.9, 11, null], "600 K": [0.26, 1.7, 11, null], "900 K": [0.85, 1.7, 9.9, null]}, "conductivity_over_relaxation_time_by_axis_1e18_per_ohm_m_s": {"best conducting": {"300 K": [0.27, 2.1, 12, null], "600 K": [0.3, 1.9, 12, null], "900 K": [0.98, 1.9, 11, null]}, "second": {"300 K": [0.24, 2.0, 11, null], "600 K": [0.27, 1.8, 10, null], "900 K": [0.86, 1.7, 10, null]}, "third": {"300 K": [0.17, 1.5, 9.7, null], "600 K": [0.2, 1.4, 9.3, null], "900 K": [0.72, 1.4, 8.7, null]}}, "undoped_seebeck_coefficient_microvolt_per_K": {"300 K": -355, "600 K": -204, "900 K": -155}, "undoped_seebeck_coefficient_with_scattering_by_density_of_states_microvolt_per_K": {"300 K": -548, "600 K": -274, "900 K": -176}, "undoped_seebeck_coefficient_by_axis_microvolt_per_K": {"best conducting": {"300 K": -336, "600 K": -193, "900 K": -143}, "second": {"300 K": -318, "600 K": -203, "900 K": -150}, "third": {"300 K": -450, "600 K": -224, "900 K": -177}}, "undoped_conductivity_over_relaxation_time_1e18_per_ohm_m_s": {"300 K": 0.0019, "600 K": 0.14, "900 K": 0.79}, "undoped_conductivity_over_relaxation_time_by_axis_1e18_per_ohm_m_s": {"best conducting": {"300 K": 0.0024, "600 K": 0.17, "900 K": 0.91}, "second": {"300 K": 0.0021, "600 K": 0.15, "900 K": 0.8}, "third": {"300 K": 0.0013, "600 K": 0.11, "900 K": 0.67}}, "undoped_carriers_of_each_sign_per_cm3": {"300 K": 6900000000000000.0, "600 K": 6.4e+17, "900 K": 4.5e+18}, "fermi_level_above_the_conduction_band_bottom_eV": {"300 K": [0.01, 0.13, 0.38, null], "600 K": [-0.04, 0.1, 0.36, null], "900 K": [-0.02, 0.06, 0.32, null]}, "conductivity_mass_in_electron_masses": {"300 K": [0.13, 0.15, 0.26, null], "600 K": [0.15, 0.17, 0.27, null], "900 K": [0.19, 0.2, 0.28, null]}, "seebeck_mass_in_electron_masses": {"300 K": [0.11, 0.12, 0.39, null], "600 K": [0.12, 0.14, 0.38, null], "900 K": [0.18, 0.19, 0.4, null]}, "highest_power_factor_over_relaxation_time_1e10_W_per_m_K2_s": {"300 K": 4.3, "600 K": 15, "900 K": 29}, "doping_at_that_power_factor_per_cm3": {"300 K": 3e+20, "600 K": 3e+20, "900 K": 3e+20}, "seebeck_coefficient_at_that_power_factor_microvolt_per_K": {"300 K": -44, "600 K": -78, "900 K": -104}, "with_a_coefficient_of_at_least_100_microvolt_per_K": {"highest_power_factor_over_relaxation_time_1e10_W_per_m_K2_s": {"300 K": 1.2, "600 K": 8.6}, "doping_at_that_power_factor_per_cm3": {"300 K": 3e+18, "600 K": 8e+19}, "seebeck_coefficient_at_that_power_factor_microvolt_per_K": {"300 K": -134, "600 K": -100}}, "gap_of_these_bands_eV": 0.32}, "structure": {"cell": {"a": 13.286, "b": 5.929, "c": 5.912, "beta": 114.69}, "sites": [["Ag", "4c", 0.245, 0, 0.3191], ["Hg", "2a", 0, 0.4226, 0], ["Ge", "2b", 0, 0.9197, 0.5], ["Te", "4c", 0.139, 0.1829, 0.8427], ["S", "4c", 0.1063, 0.7268, 0.3582]], "relaxed_in": "r²SCAN+rVV10", "starting_structure": "a calculated one from the Open Quantum Materials Database"}, "ground_state": {"method": "r²SCAN+rVV10", "program": "dft", "energy_above_hull_meV_per_atom": 47, "magnetic_order": "none"}, "notes_on_the_results": {"notes": ["The undoped crystal's own electrons and holes change the coefficient by 10 μV/K or more up to 10¹⁸ per cm³ at 600 K and up to 10¹⁹ at 900 K, and the second set's often at heavier doping and lower temperature too. Those values hang on the gap, and on giving electrons and holes the same relaxation time. r²SCAN usually makes a gap too narrow. HSE06 gives these bands a gap of 0.75 eV.", "The bands have a gap of 0.32 eV, against a gap of 0.43 eV without spin–orbit coupling.", "Within 0.3 eV of their bottom, the conduction bands have minima at Γ (one valley).", "A null Seebeck coefficient at one doping is where the Fermi level would lie over 0.5 eV beyond the gap, which wasn't calculated.", "The highest power factor is sought among the dopings of 10¹⁷ to 10²¹ per cm³ that give the coefficient the carriers' own sign, and leave the Fermi level within 0.5 eV of the gap. At 600 and 900 K it is still rising at one of those limits. At 300 and 600 K its coefficient is under 100 μV/K in size, so the carriers' own conduction of heat would leave a poor thermoelectric."]}, "run_times": {"this_property": ["r²SCAN single point, 2 runs (8 atoms): 6 s (48 k-points) and 11 s (200 k-points) on 4 vCPUs.", "r²SCAN single point with band energies, 3 runs (8 atoms, 120 k-points): from 11 s (bands at 10 k-points) to 35 s (bands at 179 k-points) on 4 vCPUs (Intel Xeon), summing to 69 s.", "r²SCAN+SOC single point with band energies, 4 runs (8 atoms, 96 k-points): from 21 s (bands at 35 k-points) to 44 s (bands at 192 k-points) on 16 vCPUs (AMD EPYC), summing to 2.2 min.", "BoltzTraP2, band interpolation and Boltzmann transport (8 atoms, 10 bands, 443 irreducible k-points): 27 s on 4 vCPUs (AMD EPYC).", "BoltzTraP2, band interpolation and search for valleys (8 atoms, 10 bands, 443 irreducible k-points): 24 s on 4 vCPUs (AMD EPYC).", "Together these used 45 vCPU-minutes."]}}